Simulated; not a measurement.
{"material": "amorphous Hf₀.₈Al₀.₂O₁.₁₆N₀.₅ on InGaAs₂", "family": "amorphous insulators on silicon, germanium and other cubic channels", "design": {"channel": "InGaAs2", "host": "Hf", "guest": "Al", "share": 0.2, "nitrogen": 0.3}, "what": "one periodic stack of amorphous Hf₀.₈Al₀.₂O₁.₁₆N₀.₅ and InGaAs₂(001), with two interfaces", "formula": "Al11Ga24Hf45In24As40N31O72", "method": "A stack is periodic, with two abrupt interfaces on InGaAs₂(001), and has no native oxide, interlayer, hydrogen or fixed charge. Both of the channel's faces end in Ga and In. The insulator has just enough extra anions to take the electrons of the faces' cut bonds. The channel is an unstrained, ordered cell of eight atoms, and not a random alloy. The insulator was melted and quenched between the faces by the learned potential PET-MAD, with every mass set to 25 u, under restraints that keep the channel whole, its back bonds free of anions, the anions apart and the film unpolarised. Then r²SCAN relaxed it for up to about eight steps at one k-point, with the channel's inner planes held, and lined up the two sides by the potentials at their atoms. The insulator's edges are medians over 6 cells of the glass alone, which PET-MAD quenched and r²SCAN relaxed. They are from PBE0 with 1/ε∞ of exact exchange, in one snapshot of PET-MAD's zero-point and 300 K vibrations. The channel's edges are HSE06's at r²SCAN's lattice, with the valence edge raised as spin–orbit coupling raises r²SCAN's. The code is our DFT code, but for the channel's lattice and spin–orbit shift and the glass's ε∞, which are VASP's.", "check_against_measurements": {"summary": "This method failed its check, against internal photoemission from one group on 12 channels and photoemission from seven groups on silicon. Between channels, a change in the insulator's conduction edge over the channel's valence edge was 0.68 eV off (root mean square), where 0.5 was allowed and predicting no change gives 0.70. A change of insulator was 0.69 eV off for electrons, against 0.64, and 0.87 for holes, against 0.92. Without silica, both were about twice as far off as predicting no change. Against internal photoemission, the conduction edges of insulators other than silica lay 0.5 eV too low on silicon, on average, and 0.5 eV too high on germanium. Barriers for holes were 0.7 eV too high on average, and Al₂O₃'s and HfO₂'s on silicon 0.9 to 2.3 eV too high. Nine of the alloy channels weren't compared, SiGe among them. The channel's gap, which the barrier for electrons subtracts, is unchecked, as are the density, the permittivity and the bonds.", "properties": {}}, "caveats": ["The potential feels no long-range field, and it sets where the ions near the interface end up, and so the interface's dipole. Melting eight pairs again in r²SCAN moved their mean barriers by up to 0.7 eV, and the standard errors leave that out.", "A stack has a gap if r²SCAN gives it over 0.3 eV at its one k-point. The others are averaged in, and the mean is unsound if they are the majority.", "By our own rule, a cell is partly crystallised if its cations' strongest Bragg peak is over half a perfect crystal's. Glassy ones have 0.15 to 0.4 of it, and some lie between.", "The hybrid's gaps of these glasses can miss those of real films by about 2 eV either way. Silica's is 9.9 eV against a measured 8.9 (Afanas'ev and Stesmans, 2000)."], "against_photoemission": "This very pair wasn't compared. In the check's HfO₂ on InGaAs₂, the insulator's conduction edge over the channel's valence edge is within 0.1 eV of one group's measured value, and the barrier for holes is 0.55 eV above what follows from that group's gap of the insulator. Nitrogen moves the valence edge, and this design may miss by another amount.", "this_stack": {"electron_barrier_ev": 2.122, "hole_barrier_ev": 1.677, "r2scan_gap_at_one_k_point_ev": 1.077}, "mean_of_all_stacks": {"electron_barrier_ev": 2.188, "hole_barrier_ev": 1.612, "percent_with_a_gap": 100.0}, "partly_crystallised": false, "strongest_bragg_peak_of_the_cations": 0.175, "mean_atom_of_the_channel_faces": {"bonds_to_insulator_anions": 2.188, "bonds_to_insulator_cations": 0.25, "bonds_along_the_face": 0.0, "share_with_under_four_bonds": 0.188}, "largest_force_left_ev_angstrom": 0.082, "quench_ps": 13.8, "structure_from_learned_potential": {"lattice_angstrom": [[11.782, 0.0, 0.0], [0.0, 11.782, 0.0], [0.0, 0.0, 31.614]], "sites_fractional": [["Ga", 0.0204, 0.0574, 0.4627], ["In", 0.2775, 0.2912, 0.4631], ["Ga", 0.9548, 0.4587, 0.4515], ["In", 0.2327, 0.7691, 0.4752], ["Ga", 0.5229, 0.0618, 0.4601], ["In", 0.7293, 0.2597, 0.4814], ["Ga", 0.4838, 0.5065, 0.4574], ["In", 0.7268, 0.7212, 0.4627], ["As", 0.1177, 0.3793, 0.4151], ["As", 0.3782, 0.138, 0.415], ["As", 0.1036, 0.8833, 0.4231], ["As", 0.3751, 0.6519, 0.4207], ["As", 0.6062, 0.3666, 0.4196], ["As", 0.8719, 0.148, 0.4224], ["As", 0.6133, 0.887, 0.4254], ["As", 0.8803, 0.6252, 0.4153], ["Ga", 0.9984, 0.2502, 0.3718], ["In", 0.2462, 0.9951, 0.3733], ["Ga", 0.0025, 0.7522, 0.3721], ["In", 0.2559, 0.5118, 0.3725], ["Ga", 0.5026, 0.2514, 0.3696], ["In", 0.7567, 0.0044, 0.3749], ["Ga", 0.4998, 0.7576, 0.3732], ["In", 0.7403, 0.4912, 0.3723], ["As", 0.1151, 0.125, 0.3261], ["As", 0.385, 0.375, 0.3261], ["As", 0.1151, 0.625, 0.3261], ["As", 0.385, 0.875, 0.3261], ["As", 0.6151, 0.125, 0.3261], ["As", 0.885, 0.375, 0.3261], ["As", 0.6151, 0.625, 0.3261], ["As", 0.885, 0.875, 0.3261], ["Ga", 0.0, 0.0, 0.2795], ["In", 0.25, 0.25, 0.2795], ["Ga", 0.0, 0.5, 0.2795], ["In", 0.25, 0.75, 0.2795], ["Ga", 0.5, 0.0, 0.2795], ["In", 0.75, 0.25, 0.2795], ["Ga", 0.5, 0.5, 0.2795], ["In", 0.75, 0.75, 0.2795], ["As", 0.1151, 0.375, 0.2329], ["As", 0.385, 0.125, 0.2329], ["As", 0.1151, 0.875, 0.2329], ["As", 0.385, 0.625, 0.2329], ["As", 0.6151, 0.375, 0.2329], ["As", 0.885, 0.125, 0.2329], ["As", 0.6151, 0.875, 0.2329], ["As", 0.885, 0.625, 0.2329], ["Ga", 0.0, 0.25, 0.1863], ["In", 0.25, 0.0, 0.1863], ["Ga", 0.0, 0.75, 0.1863], ["In", 0.25, 0.5, 0.1863], ["Ga", 0.5, 0.25, 0.1863], ["In", 0.75, 0.0, 0.1863], ["Ga", 0.5, 0.75, 0.1863], ["In", 0.75, 0.5, 0.1863], ["As", 0.1151, 0.125, 0.1398], ["As", 0.385, 0.375, 0.1398], ["As", 0.1151, 0.625, 0.1398], ["As", 0.385, 0.875, 0.1398], ["As", 0.6151, 0.125, 0.1398], ["As", 0.885, 0.375, 0.1398], ["As", 0.6151, 0.625, 0.1398], ["As", 0.885, 0.875, 0.1398], ["Ga", 0.0006, 0.9909, 0.0913], ["In", 0.2548, 0.2489, 0.0924], ["Ga", 0.0049, 0.4988, 0.0929], ["In", 0.2493, 0.7486, 0.0916], ["Ga", 0.5058, 0.9994, 0.0927], ["In", 0.7623, 0.2368, 0.0941], ["Ga", 0.5058, 0.4906, 0.0928], ["In", 0.7501, 0.7494, 0.0913], ["As", 0.1352, 0.3915, 0.0481], ["As", 0.3758, 0.1069, 0.0458], ["As", 0.1147, 0.8704, 0.0414], ["As", 0.3954, 0.6213, 0.046], ["As", 0.6212, 0.3492, 0.0461], ["As", 0.8871, 0.1116, 0.0428], ["As", 0.6336, 0.8898, 0.0423], ["As", 0.8862, 0.6224, 0.0439], ["Ga", 0.0417, 0.2266, 0.013], ["In", 0.2394, 0.9949, 0.9883], ["Ga", 0.0202, 0.7284, 0.9944], ["In", 0.2549, 0.5389, 0.9895], ["Ga", 0.5211, 0.1958, 0.0029], ["In", 0.7502, 0.0238, 0.9793], ["Ga", 0.4648, 0.7993, 0.015], ["In", 0.7848, 0.4517, 0.0072], ["O", 0.2662, 0.6644, 0.5256], ["O", 0.1912, 0.5835, 0.8684], ["Hf", 0.2764, 0.7092, 0.8402], ["Hf", 0.8309, 0.1926, 0.8942], ["O", 0.455, 0.6714, 0.8299], ["O", 0.3606, 0.602, 0.9263], ["O", 0.4468, 0.4915, 0.6606], ["O", 0.347, 0.9384, 0.6491], ["Hf", 0.874, 0.4511, 0.6357], ["O", 0.6885, 0.7013, 0.7994], ["O", 0.1299, 0.0919, 0.569], ["O", 0.7136, 0.9464, 0.7644], ["N", 0.1311, 0.7484, 0.81], ["O", 0.4357, 0.7744, 0.5917], ["Hf", 0.0887, 0.6397, 0.7665], ["O", 0.9685, 0.9946, 0.5139], ["Al", 0.9237, 0.1482, 0.8004], ["Hf", 0.3262, 0.1116, 0.664], ["O", 0.3189, 0.8106, 0.7543], ["Al", 0.3568, 0.7607, 0.9289], ["N", 0.7831, 0.4824, 0.8441], ["O", 0.3802, 0.2439, 0.799], ["Hf", 0.0395, 0.425, 0.9511], ["Hf", 0.458, 0.596, 0.6067], ["Hf", 0.1498, 0.6016, 0.6451], ["O", 0.3628, 0.7202, 0.678], ["Hf", 0.2921, 0.2287, 0.9438], ["O", 0.2184, 0.8863, 0.5318], ["Hf", 0.6613, 0.7967, 0.5787], ["O", 0.1758, 0.4214, 0.6002], ["N", 0.8341, 0.4867, 0.5744], ["O", 0.1497, 0.3357, 0.5258], ["N", 0.5241, 0.0867, 0.8645], ["O", 0.8246, 0.2028, 0.7626], ["Hf", 0.8808, 0.9076, 0.8756], ["Hf", 0.8558, 0.8531, 0.7407], ["O", 0.5523, 0.3995, 0.8855], ["Hf", 0.3118, 0.3711, 0.6323], ["N", 0.0147, 0.8178, 0.5692], ["O", 0.5688, 0.1594, 0.4995], ["Hf", 0.7567, 0.3494, 0.8003], ["O", 0.3524, 0.2873, 0.8862], ["Hf", 0.845, 0.6305, 0.8096], ["O", 0.9176, 0.2807, 0.8271], ["O", 0.0505, 0.0852, 0.7832], ["O", 0.3371, 0.2113, 0.5238], ["N", 0.2142, 0.3925, 0.9426], ["N", 0.9474, 0.2953, 0.598], ["N", 0.5832, 0.3683, 0.7995], ["Hf", 0.6102, 0.2294, 0.6626], ["O", 0.5928, 0.6246, 0.5651], ["Al", 0.8478, 0.0154, 0.5502], ["O", 0.799, 0.6751, 0.5218], ["O", 0.2618, 0.953, 0.8237], ["N", 0.1588, 0.7795, 0.6358], ["Hf", 0.6019, 0.5314, 0.6926], ["O", 0.0616, 0.948, 0.8673], ["N", 0.5135, 0.6189, 0.7365], ["O", 0.3577, 0.4435, 0.4882], ["O", 0.9243, 0.0236, 0.6011], ["Hf", 0.2692, 0.3797, 0.7932], ["Hf", 0.0854, 0.9147, 0.8035], ["O", 0.0023, 0.5292, 0.8057], ["O", 0.3795, 0.4071, 0.7406], ["Hf", 0.583, 0.7724, 0.7553], ["Hf", 0.3808, 0.9517, 0.7718], ["Hf", 0.2987, 0.4643, 0.8925], ["N", 0.9186, 0.6769, 0.7494], ["N", 0.879, 0.3848, 0.4942], ["Hf", 0.2658, 0.7736, 0.581], ["Hf", 0.4929, 0.2806, 0.7492], ["N", 0.2988, 0.0504, 0.9182], ["O", 0.7953, 0.7312, 0.6068], ["O", 0.0937, 0.8857, 0.7362], ["Al", 0.6197, 0.0267, 0.7288], ["O", 0.1466, 0.134, 0.4815], ["Hf", 0.0371, 0.1523, 0.6247], ["Hf", 0.4794, 0.2684, 0.556], ["N", 0.7021, 0.1125, 0.6905], ["O", 0.5175, 0.8809, 0.8044], ["N", 0.8774, 0.7125, 0.8687], ["Hf", 0.0972, 0.3329, 0.6993], ["Hf", 0.933, 0.6652, 0.5653], ["Al", 0.0851, 0.9491, 0.5463], ["N", 0.0983, 0.6065, 0.9645], ["O", 0.6314, 0.6292, 0.8804], ["O", 0.4763, 0.2919, 0.958], ["N", 0.4571, 0.187, 0.693], ["O", 0.7076, 0.9009, 0.8572], ["O", 0.9914, 0.5919, 0.6222], ["Hf", 0.4871, 0.8382, 0.6597], ["O", 0.895, 0.8087, 0.6746], ["Hf", 0.6612, 0.0466, 0.8248], ["Hf", 0.229, 0.843, 0.6929], ["O", 0.6203, 0.5756, 0.4781], ["Hf", 0.7907, 0.5675, 0.8989], ["N", 0.9673, 0.5214, 0.9038], ["O", 0.2264, 0.4684, 0.681], ["Al", 0.7727, 0.7177, 0.6633], ["Hf", 0.0555, 0.6823, 0.904], ["Hf", 0.4711, 0.0046, 0.9185], ["Hf", 0.4923, 0.2547, 0.8503], ["Hf", 0.5788, 0.7814, 0.857], ["O", 0.3869, 0.4626, 0.8349], ["Al", 0.872, 0.5472, 0.7211], ["N", 0.1959, 0.2329, 0.6587], ["O", 0.9728, 0.2981, 0.9055], ["O", 0.5802, 0.6717, 0.6484], ["N", 0.3625, 0.8511, 0.9765], ["O", 0.7406, 0.9113, 0.5457], ["Hf", 0.5515, 0.5166, 0.837], ["Hf", 0.9886, 0.3969, 0.5455], ["Hf", 0.6997, 0.5221, 0.534], ["O", 0.9765, 0.7948, 0.9411], ["Hf", 0.0817, 0.0583, 0.7171], ["O", 0.9815, 0.4639, 0.6936], ["Hf", 0.2563, 0.493, 0.5465], ["O", 0.8519, 0.0636, 0.8388], ["Hf", 0.0019, 0.8756, 0.632], ["N", 0.1594, 0.169, 0.979], ["O", 0.6051, 0.3622, 0.7071], ["N", 0.6411, 0.3569, 0.5364], ["Hf", 0.3439, 0.5756, 0.7201], ["N", 0.5106, 0.9138, 0.7185], ["N", 0.2303, 0.7941, 0.894], ["N", 0.9806, 0.1989, 0.6887], ["O", 0.7414, 0.3381, 0.6396], ["O", 0.5726, 0.0731, 0.9673], ["N", 0.4083, 0.4292, 0.5758], ["O", 0.2434, 0.5509, 0.7737], ["N", 0.4748, 0.8392, 0.9005], ["O", 0.7103, 0.7739, 0.7116], ["O", 0.6179, 0.8921, 0.6253], ["O", 0.7042, 0.4791, 0.9469], ["O", 0.0521, 0.5554, 0.538], ["N", 0.776, 0.5633, 0.6754], ["Al", 0.843, 0.1413, 0.7112], ["O", 0.9188, 0.8724, 0.8018], ["N", 0.8338, 0.0301, 0.9205], ["O", 0.7142, 0.2551, 0.9305], ["Al", 0.6091, 0.3594, 0.9354], ["O", 0.7985, 0.1539, 0.5382], ["O", 0.563, 0.1124, 0.7723], ["Al", 0.1897, 0.1852, 0.5317], ["O", 0.1487, 0.3105, 0.7561], ["O", 0.7964, 0.4754, 0.7599], ["Hf", 0.7545, 0.2798, 0.5777], ["O", 0.6047, 0.2034, 0.5976], ["O", 0.1698, 0.6673, 0.7081], ["O", 0.1694, 0.3764, 0.846], ["O", 0.9106, 0.0071, 0.7209], ["Al", 0.2175, 0.9499, 0.8817], ["O", 0.3819, 0.2187, 0.6102], ["N", 0.1051, 0.9998, 0.6571], ["O", 0.928, 0.3527, 0.9888], ["N", 0.2804, 0.6057, 0.6009], ["O", 0.2676, 0.0284, 0.7231], ["Hf", 0.0052, 0.4098, 0.8536], ["O", 0.7019, 0.2137, 0.8438]]}, "structure_after_r2scan": {"lattice_angstrom": [[11.782, 0.0, 0.0], [0.0, 11.782, 0.0], [0.0, 0.0, 31.614]], "sites_fractional": [["Ga", 0.0221, 0.05, 0.4617], ["In", 0.273, 0.2869, 0.4628], ["Ga", 0.95, 0.4563, 0.4532], ["In", 0.2378, 0.7686, 0.4756], ["Ga", 0.5205, 0.0606, 0.4605], ["In", 0.7267, 0.2595, 0.4823], ["Ga", 0.4822, 0.5043, 0.4585], ["In", 0.7247, 0.7211, 0.465], ["As", 0.1137, 0.378, 0.4155], ["As", 0.377, 0.1375, 0.4149], ["As", 0.1034, 0.8776, 0.4228], ["As", 0.3765, 0.6518, 0.4212], ["As", 0.6058, 0.3664, 0.4204], ["As", 0.8732, 0.1474, 0.4232], ["As", 0.6118, 0.8856, 0.4265], ["As", 0.8791, 0.6264, 0.4177], ["Ga", 0.9972, 0.249, 0.3717], ["In", 0.2446, 0.9934, 0.3736], ["Ga", 0.0009, 0.7506, 0.372], ["In", 0.2539, 0.5104, 0.3733], ["Ga", 0.5021, 0.251, 0.37], ["In", 0.7564, 0.0046, 0.3756], ["Ga", 0.5006, 0.7573, 0.3732], ["In", 0.7408, 0.4919, 0.373], ["As", 0.1151, 0.125, 0.3261], ["As", 0.385, 0.375, 0.3261], ["As", 0.1151, 0.625, 0.3261], ["As", 0.385, 0.875, 0.3261], ["As", 0.6151, 0.125, 0.3261], ["As", 0.885, 0.375, 0.3261], ["As", 0.6151, 0.625, 0.3261], ["As", 0.885, 0.875, 0.3261], ["Ga", 0.0, 0.0, 0.2795], ["In", 0.25, 0.25, 0.2795], ["Ga", 0.0, 0.5, 0.2795], ["In", 0.25, 0.75, 0.2795], ["Ga", 0.5, 0.0, 0.2795], ["In", 0.75, 0.25, 0.2795], ["Ga", 0.5, 0.5, 0.2795], ["In", 0.75, 0.75, 0.2795], ["As", 0.1151, 0.375, 0.2329], ["As", 0.385, 0.125, 0.2329], ["As", 0.1151, 0.875, 0.2329], ["As", 0.385, 0.625, 0.2329], ["As", 0.6151, 0.375, 0.2329], ["As", 0.885, 0.125, 0.2329], ["As", 0.6151, 0.875, 0.2329], ["As", 0.885, 0.625, 0.2329], ["Ga", 0.0, 0.25, 0.1863], ["In", 0.25, 0.0, 0.1863], ["Ga", 0.0, 0.75, 0.1863], ["In", 0.25, 0.5, 0.1863], ["Ga", 0.5, 0.25, 0.1863], ["In", 0.75, 0.0, 0.1863], ["Ga", 0.5, 0.75, 0.1863], ["In", 0.75, 0.5, 0.1863], ["As", 0.1151, 0.125, 0.1398], ["As", 0.385, 0.375, 0.1398], ["As", 0.1151, 0.625, 0.1398], ["As", 0.385, 0.875, 0.1398], ["As", 0.6151, 0.125, 0.1398], ["As", 0.885, 0.375, 0.1398], ["As", 0.6151, 0.625, 0.1398], ["As", 0.885, 0.875, 0.1398], ["Ga", 0.0007, 0.9896, 0.0906], ["In", 0.2553, 0.2482, 0.0929], ["Ga", 0.004, 0.4994, 0.0929], ["In", 0.25, 0.7475, 0.0911], ["Ga", 0.5069, 0.9976, 0.0931], ["In", 0.7621, 0.2367, 0.0939], ["Ga", 0.5053, 0.4904, 0.093], ["In", 0.7508, 0.749, 0.0916], ["As", 0.1372, 0.3927, 0.05], ["As", 0.3743, 0.1032, 0.0482], ["As", 0.112, 0.8658, 0.0412], ["As", 0.3956, 0.6193, 0.0463], ["As", 0.6153, 0.3463, 0.0472], ["As", 0.8859, 0.1107, 0.0432], ["As", 0.6365, 0.8914, 0.0433], ["As", 0.8823, 0.6192, 0.045], ["Ga", 0.0402, 0.2294, 0.0156], ["In", 0.2375, 0.9967, 0.9907], ["Ga", 0.0142, 0.7215, 0.9949], ["In", 0.2521, 0.5382, 0.9897], ["Ga", 0.5169, 0.19, 0.0037], ["In", 0.7438, 0.0276, 0.9793], ["Ga", 0.469, 0.7982, 0.0167], ["In", 0.7799, 0.448, 0.0087], ["O", 0.2554, 0.6536, 0.5253], ["O", 0.1999, 0.5936, 0.87], ["Hf", 0.2791, 0.741, 0.8452], ["Hf", 0.8245, 0.1863, 0.8948], ["O", 0.4432, 0.6598, 0.833], ["O", 0.3541, 0.6004, 0.9328], ["O", 0.432, 0.4914, 0.661], ["O", 0.3395, 0.9395, 0.6539], ["Hf", 0.867, 0.4465, 0.6369], ["O", 0.6759, 0.688, 0.8016], ["O", 0.1296, 0.0892, 0.5697], ["O", 0.7125, 0.9404, 0.7654], ["N", 0.1255, 0.7435, 0.8149], ["O", 0.4007, 0.767, 0.596], ["Hf", 0.0866, 0.6316, 0.7723], ["O", 0.9699, 0.9912, 0.514], ["Al", 0.9144, 0.1394, 0.8024], ["Hf", 0.3222, 0.1119, 0.6652], ["O", 0.3152, 0.8214, 0.7562], ["Al", 0.3445, 0.7572, 0.9337], ["N", 0.7739, 0.4732, 0.847], ["O", 0.3756, 0.2353, 0.7991], ["Hf", 0.0373, 0.4204, 0.9522], ["Hf", 0.4413, 0.5964, 0.6067], ["Hf", 0.1351, 0.6059, 0.652], ["O", 0.3539, 0.7178, 0.6815], ["Hf", 0.2916, 0.2338, 0.9455], ["O", 0.22, 0.882, 0.53], ["Hf", 0.6742, 0.7914, 0.5775], ["O", 0.1685, 0.3914, 0.5932], ["N", 0.8305, 0.4871, 0.5758], ["O", 0.1393, 0.3284, 0.52], ["N", 0.513, 0.0783, 0.8662], ["O", 0.8196, 0.2003, 0.7645], ["Hf", 0.8715, 0.8992, 0.8758], ["Hf", 0.8595, 0.8536, 0.7439], ["O", 0.5476, 0.3933, 0.8871], ["Hf", 0.2986, 0.3721, 0.6309], ["N", 0.0323, 0.8087, 0.5701], ["O", 0.5685, 0.1583, 0.4993], ["Hf", 0.7504, 0.3424, 0.8022], ["O", 0.347, 0.2788, 0.8876], ["Hf", 0.8365, 0.6218, 0.8104], ["O", 0.9068, 0.2679, 0.8321], ["O", 0.045, 0.0818, 0.7872], ["O", 0.3328, 0.2125, 0.5257], ["N", 0.214, 0.393, 0.9432], ["N", 0.939, 0.2921, 0.6002], ["N", 0.5779, 0.3613, 0.7999], ["Hf", 0.6008, 0.225, 0.6629], ["O", 0.5865, 0.6276, 0.5671], ["Al", 0.8504, 0.0169, 0.5493], ["O", 0.7917, 0.681, 0.5267], ["O", 0.2508, 0.9281, 0.8343], ["N", 0.1503, 0.7768, 0.6409], ["Hf", 0.5934, 0.5302, 0.6903], ["O", 0.0477, 0.9452, 0.8713], ["N", 0.5106, 0.6116, 0.7365], ["O", 0.3556, 0.4381, 0.4884], ["O", 0.9254, 0.0195, 0.6003], ["Hf", 0.2636, 0.3717, 0.795], ["Hf", 0.0858, 0.9114, 0.807], ["O", 0.9956, 0.5232, 0.8102], ["O", 0.3717, 0.399, 0.7412], ["Hf", 0.5829, 0.7644, 0.7546], ["Hf", 0.3973, 0.9601, 0.7655], ["Hf", 0.2949, 0.4702, 0.892], ["N", 0.9157, 0.6715, 0.7527], ["N", 0.8731, 0.3826, 0.4959], ["Hf", 0.2336, 0.759, 0.5806], ["Hf", 0.4868, 0.2778, 0.7496], ["N", 0.2887, 0.0466, 0.9226], ["O", 0.8046, 0.7391, 0.6111], ["O", 0.0883, 0.8886, 0.7403], ["Al", 0.6221, 0.0208, 0.7289], ["O", 0.1499, 0.1224, 0.4815], ["Hf", 0.0351, 0.152, 0.6263], ["Hf", 0.4735, 0.2706, 0.5573], ["N", 0.6987, 0.1132, 0.6917], ["O", 0.5141, 0.8715, 0.8038], ["N", 0.8702, 0.7053, 0.8699], ["Hf", 0.0939, 0.332, 0.7013], ["Hf", 0.9351, 0.6589, 0.5663], ["Al", 0.0884, 0.947, 0.5452], ["N", 0.0925, 0.6002, 0.9668], ["O", 0.6244, 0.6249, 0.8828], ["O", 0.4719, 0.2897, 0.9604], ["N", 0.456, 0.1735, 0.6961], ["O", 0.6952, 0.8916, 0.86], ["O", 0.9843, 0.5908, 0.6242], ["Hf", 0.4748, 0.8315, 0.6566], ["O", 0.905, 0.8071, 0.6793], ["Hf", 0.6509, 0.0375, 0.8269], ["Hf", 0.2236, 0.843, 0.6971], ["O", 0.6179, 0.5762, 0.48], ["Hf", 0.7861, 0.5639, 0.9004], ["N", 0.9649, 0.5149, 0.9048], ["O", 0.2157, 0.4644, 0.6813], ["Al", 0.7868, 0.7158, 0.6672], ["Hf", 0.0525, 0.6801, 0.9041], ["Hf", 0.4571, 0.9946, 0.9193], ["Hf", 0.4853, 0.2491, 0.8512], ["Hf", 0.5661, 0.7729, 0.8575], ["O", 0.3864, 0.4464, 0.8363], ["Al", 0.8678, 0.5425, 0.7231], ["N", 0.1906, 0.232, 0.6602], ["O", 0.9672, 0.2911, 0.9091], ["O", 0.5627, 0.6665, 0.6483], ["N", 0.3703, 0.8548, 0.9785], ["O", 0.7469, 0.9111, 0.5453], ["Hf", 0.5488, 0.5101, 0.838], ["Hf", 0.9857, 0.3881, 0.5467], ["Hf", 0.6924, 0.5221, 0.5361], ["O", 0.9659, 0.7849, 0.9429], ["Hf", 0.0782, 0.0612, 0.7205], ["O", 0.9779, 0.4635, 0.695], ["Hf", 0.2478, 0.484, 0.5444], ["O", 0.8385, 0.056, 0.8399], ["Hf", 0.0002, 0.8755, 0.6332], ["N", 0.1609, 0.1721, 0.9837], ["O", 0.5937, 0.36, 0.7058], ["N", 0.6341, 0.3579, 0.5381], ["Hf", 0.338, 0.5688, 0.7209], ["N", 0.5107, 0.908, 0.7178], ["N", 0.2102, 0.7921, 0.9039], ["N", 0.9762, 0.1999, 0.6902], ["O", 0.7318, 0.3388, 0.6401], ["O", 0.5624, 0.0657, 0.9685], ["N", 0.4016, 0.4306, 0.5758], ["O", 0.2362, 0.5374, 0.774], ["N", 0.4469, 0.8306, 0.8962], ["O", 0.714, 0.7712, 0.7127], ["O", 0.6023, 0.8831, 0.6202], ["O", 0.6994, 0.4744, 0.9489], ["O", 0.0468, 0.5482, 0.5388], ["N", 0.7721, 0.5617, 0.6773], ["Al", 0.8393, 0.1427, 0.7125], ["O", 0.9157, 0.8694, 0.8053], ["N", 0.8268, 0.0254, 0.9212], ["O", 0.7106, 0.2483, 0.9335], ["Al", 0.6062, 0.3545, 0.9364], ["O", 0.7985, 0.1544, 0.5386], ["O", 0.5529, 0.0961, 0.7731], ["Al", 0.186, 0.1812, 0.531], ["O", 0.1427, 0.2999, 0.7577], ["O", 0.7968, 0.4693, 0.7628], ["Hf", 0.7471, 0.2772, 0.5785], ["O", 0.6011, 0.1994, 0.5978], ["O", 0.1663, 0.6665, 0.7139], ["O", 0.1642, 0.3788, 0.8484], ["O", 0.9066, 0.0101, 0.7243], ["Al", 0.1981, 0.9462, 0.8895], ["O", 0.3845, 0.2225, 0.6138], ["N", 0.0976, 0.9991, 0.6602], ["O", 0.9275, 0.3554, 0.993], ["N", 0.2552, 0.5909, 0.6034], ["O", 0.2632, 0.033, 0.7257], ["Hf", 0.9976, 0.4003, 0.856], ["O", 0.688, 0.2064, 0.8458]]}, "definitions": "The barrier for holes is the channel's valence edge less the insulator's, and that for electrons is the insulator's conduction edge less the channel's. By our own rule, the glass's valence edge passes over one filled level for every 20 anions, which in oxides usually puts it 0.2 to 0.7 eV under the highest, and with nitrogen can put it further. Its conduction edge passes over up to as many empty levels that are spread over fewer than ten atoms.", "run_times": ["r²SCAN and HSE06 on the channel's crystal in our DFT code (8 atoms): 279 s on 16 vCPUs (AMD EPYC).", "melt, quench and vibrations of the glass with PET-MAD, 6 runs (106 atoms): 945 to 2,847 s each on 4 vCPUs (AMD EPYC, Intel Xeon).", "r²SCAN relaxation of the glass in our DFT code, 6 runs (106 atoms): 215 to 670 s each on 16 vCPUs (AMD EPYC, Intel Xeon).", "levels of the glass in our DFT code, once with HSE06 and twice with dielectric-dependent PBE0, 6 runs (106 atoms): 436 to 1,176 s each on 16 vCPUs (AMD EPYC, Intel Xeon).", "melt and quench of the insulator on the channel with PET-MAD, 10 runs (247 atoms): 934 to 1,339 s each on 16 vCPUs (AMD EPYC).", "r²SCAN relaxation of the stack in our DFT code, 10 runs (247 atoms): 540 to 1,476 s each on 16 vCPUs (Intel Xeon)."]}